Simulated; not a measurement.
{"formula": "OsTe2", "space_group": "Pnnm", "property": "point defect", "of": {"defect": "O on Te's site"}, "method": {"name": "r²SCAN supercell at one k-point, searched from several starting structures in PBEsol, corrected for its size, and set against HSE06's band edges", "program": "VASP 6.6.1, with our DFT code for the band edges and the permittivity, and pydefect 0.10.1 for the correction"}, "notes": ["Charges from +4 to −4 were calculated, in a supercell of 48 atoms whose images lie 10.6 Å apart. There, at one mean-value k-point, away from Γ, VASP relaxed 36 defect structures with PBEsol, and then, with r²SCAN, the best at each charge that the defect held. A relaxation stops, often at its first step in the second functional, once it is predicted to gain under 4 meV more in the first or 8 meV in the second, and that gain is counted. One that runs out of steps may have up to 50 meV left. The size correction (after Kumagai and Oba) uses a static permittivity of 18 to 27 by axis.", "O₂ is taken as no richer than at 1000 K and 1 bar, and all else is at 0 K."], "caution": "Some of these results are doubtful; see the notes after them.", "values": {"host_band_gap_eV": 1.12, "stable_charges": [2, 0, -1], "further_charges_may_be_stable": true, "transition_levels": [{"charges": "+2/0", "above_valence_band_eV": 0.03, "below_conduction_band_eV": 1.09}, {"charges": "0/-1", "above_valence_band_eV": 0.94, "below_conduction_band_eV": 0.19}], "formation_energy_with_fermi_level_at_valence_band_top_eV": {"+3": 3.48, "+2": 3.42, "+1": 3.52, "0": 3.48, "-1": 4.42, "-3": 6.7, "-4": 8.14}, "formation_energy_with_fermi_level_in_mid_gap_eV": 3.48, "growth_for_these_energies": {"favours_the_defect": "most", "chemical_potentials_from_elements_at_0_K_eV": {"O": -1.51, "Te": -0.15}, "in_equilibrium_with": ["solid OsO₂ from the Materials Project"]}, "unpaired_electrons": {"+2": null, "0": 0, "-1": 1}, "capture_of_a_carrier": {"charge_before": -1, "captures": "hole", "zero_phonon_line_eV": 0.94, "relaxation_energy_eV": 0.47, "mean_phonon_energy_meV": 11, "huang_rhys_factor": 44.5, "classical_barrier_to_nonradiative_capture_eV": 0.11, "emission_peak_if_radiative_eV": 0.46, "emission_width_at_300_K_eV": 0.37}}, "structure": {"cell": {"a": 5.32, "b": 6.436, "c": 4.072}, "sites": [["Os", "2a", 0, 0, 0], ["Te", "4g", 0.2224, 0.367, 0]], "relaxed_in": "r²SCAN", "starting_structure": "a calculated one from the Materials Cloud three-dimensional crystals database, as copied in the data set Massive Atomic Diversity"}, "ground_state": {"method": "r²SCAN", "program": "our DFT code", "energy_above_hull_meV_per_atom": 0, "magnetic_order": "none"}, "notes_on_the_results": {"notes": ["Aligned by the mean electrostatic potential, HSE06's valence-band top lies 0.30 eV below r²SCAN's, and its conduction-band bottom 0.07 eV above r²SCAN's, whose gap is 0.75 eV with the supercell's settings. These values leave out spin–orbit coupling, which narrows the ground state's gap by 0.03 eV. Unless it is said below, a deep level stays put while those edges move, so its depth changes by that edge's shift.", "The level (+2/0) takes more than one electron at once, but there the charge +1 lies 0.07 eV higher, so near that a negative U isn't shown.", "At a charge of 0, it has 1 Te at 2.09 Å and 1 Os at 2.31 Å, where Te had 3 Os at 2.65 Å and 1 Te at 2.92 Å (of which 2 Os are now 3.15 to 3.19 Å away), and lies 0.7 Å off the site. At a charge of −1, with one unpaired electron and 51% of the atoms' spin on one O and one Te, it has 2 Os at 2.21 Å and 1 Te at 3.08 Å, where Te had 3 Os at 2.65 Å and 1 Te at 2.92 Å (of which 1 Os is now 3.20 Å away), and lies 0.6 Å off the site. At a charge of +2, it has 2 Os at 1.99 to 2.08 Å, where Te had 3 Os at 2.65 Å and 1 Te at 2.92 Å (of which 1 Os is now 3.43 Å away and 1 Te is now 3.21 Å away), and lies 0.8 Å off the site.", "At a charge of −1 the defect can capture a hole from the valence-band top, which frees 0.94 eV. The atoms then move, by 7.6 amu^½ Å in mass-weighted distance, and give 0.47 eV to phonons, so the emission peaks at 0.46 eV. Of that relaxation, 0.03 eV is the correction for the cell's size, mostly for the ions' polarisation beyond it. The motion and its forces are only those within the cell. By the forces that set off that motion, the phonons' mean energy is 11 meV, and so the Huang–Rhys factor is 45. That makes the band 0.17 eV wide at half its height in the cold, and 0.37 eV at 300 K. The two states' parabolas cross 0.11 eV up, which is the classical barrier to capture without light. Any error in HSE06's gap passes into these energies. Stiff modes rule the phonons' mean energy, so the Huang–Rhys factor is a lower bound. In our tests in GaN, this method's emission peaks were 0.15 to 0.9 eV too low.", "The spin isn't settled, since with two unpaired electrons the charge of +2 lies only about 0.09 eV higher than with none. That near the valence-band top, and at so high a charge, (+2/0) may not lie in the gap at all, given the error of the correction for the cell's size.", "These further numbers aren't settled. A state at a charge of −2 isn't counted, since a carrier is too loosely held for this method to be trusted on its energy. If it is counted, then by r²SCAN's own states, at +4, +3, +2, +1, 0, −1, −2, −3 and −4, (−1/−2) lies 0.05 eV below the conduction-band bottom. A carrier in a wide orbital is counted from its band edge there, and moves with it from r²SCAN to HSE06. The energy of so spread an electron depends on the cell. At its one k-point, the perfect crystal's lowest empty level lies 0.12 eV above the conduction-band bottom.", "With the Fermi level at the valence-band top, the formation energy is 4.49 eV at a charge of +4. By these runs that charge is never stable, and in a larger cell the defect may not keep it.", "At a charge of +3, −3 and −4, where it isn't stable, the last carriers may be the band's own, which only so small a cell holds near the defect. The size correction reaches 2.0 eV, so the energy at a charge of −4 is less sure. The level (+2/0) lies inside r²SCAN's own valence band, and would leave the gap if it moved with that edge to HSE06's. Each charge's spin was chosen at a k-point that splits degenerate levels, and in PBEsol unless another came close there, so a higher one may be the true one. An electron that might trap itself beside it wasn't sought. Only the nearest neighbours are listed, so longer bonds may be left out.", "The remaining notes are on the crystal's structure and ground state.", "Without spin–orbit coupling, a narrow gap in r²SCAN of a compound of Sb, Te, Hg or Tl can be too wide as well as too narrow."], "on_the_method": {"known_error": "This sort of defect wasn't checked systematically, but donors' levels deeper than 0.1 eV were 0.4 eV from measured ones on average, and anion vacancies' 0.6 eV; formation energies were 0.5 eV off for Schottky and Frenkel pairs, nearly all in halides, and a like calculation of neutral oxygen vacancies was 0.8 eV off."}}, "run_times": {"this_property": ["Our DFT code, r²SCAN single point (6 atoms, 72 k-points): 5 s on 4 vCPUs (AMD EPYC).", "Our DFT code, HSE06 single point with band energies (6 atoms, 128 k-points, bands at 6 k-points): 76 s on 16 vCPUs (Intel Xeon).", "Our DFT code, HSE06 single point (6 atoms, 128 k-points): 75 s on 16 vCPUs (Intel Xeon).", "Our DFT code, r²SCAN single point with band energies (6 atoms, 180 k-points, bands at 4 k-points): 7 s on 4 vCPUs (AMD EPYC).", "Our DFT code, r²SCAN DFPT Γ-point phonons, permittivity and Born charges with their ground state (6 atoms, 160 k-points, further k-points of its own for the field's response): 35 s on 16 vCPUs (AMD EPYC).", "pydefect, finite-size charge corrections, 44 runs: 2 to 4 s each on 4 vCPUs (AMD EPYC), summing to 2.1 min.", "Its runs, timed or not, include those on the perfect crystal, and any on an element, but not those behind its hull of competing phases."]}}